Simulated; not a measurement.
{"formula": "Tl2ZrI4Br2", "space_group": "C2/m", "property": "relaxed structure and formation energy", "method": {"name": "r²SCAN+rVV10", "program": "our DFT code"}, "notes": ["The values with spin–orbit coupling rest on a further run, with no atom moved. All the others leave it out. In our tests on six compounds, our DFT code and VASP differed by 0.01 eV per atom on average in the coupling's effect on the formation energy.", "The hull is built from a list of measured and predicted phases of these elements, in the same method. Most of those were relaxed by a learned potential and then loosely by DFT, which in a few left the potential's cell as it was.", "In our tests the cohesive energies of 22 transition metals missed by 0.4 eV per atom on average, and a compound carries its elements' errors in proportion.", "Without spin–orbit coupling, which lowers free atoms of Tl, Pb, Bi and Po, the cohesive energy is too high.", "Our list of phases has no other structure of this formula, so none was compared.", "The gap of a halide in r²SCAN+rVV10 is typically 25 to 35% too narrow, by our tests.", "With spin–orbit coupling a gap in r²SCAN+rVV10 is usually too narrow, so it needn't be nearer the real one than the gap without."], "values": {"formation_energy_eV_per_atom": -1.071, "energy_above_hull_meV_per_atom": 15, "cohesive_energy_eV_per_atom": 3.23, "band_gap_eV": 1.99, "gap_is_direct": true, "least_direct_gap_eV": 1.99, "density_g_per_cm3": 5.88, "volume_Å3_per_atom": 36.66, "magnetic_order": "none", "formation_energy_with_spin_orbit_eV_per_atom": -1.022, "band_gap_with_spin_orbit_eV": 1.86, "least_direct_gap_with_spin_orbit_eV": 1.89, "dimensions_of_bonding": 3, "is_polar": false, "nearest_neighbours_Å": {"Zr–Br": 2.6, "Zr–I": 2.87, "Tl–Br": 3.38}, "neighbours": {"Tl": "3 Br (1 at 3.38 and 2 at 4.03 Å) and 4 I (2 at 3.58 and 2 at 3.61 Å) [4 more I at 4.08 to 4.10 Å]", "Zr": "2 Br at 2.60 Å (180° apart) and 4 I at 2.87 Å [ZrBr₂I₄ octahedron]", "I": "1 Zr at 2.87 Å and 2 Tl at 3.58 and 3.61 Å", "Br": "1 Zr at 2.60 Å and 3 Tl (1 at 3.38 and 2 at 4.03 Å)"}, "lowest_mixture_of_other_formulas": [{"formula": "Tl2ZrI6", "space_group": "P2_1/c", "share_of_atoms": 0.667, "formation_energy_eV_per_atom": -0.948, "structure_is_from": "Alexandria"}, {"formula": "Tl2ZrBr6", "space_group": "P2_1/c", "share_of_atoms": 0.333, "formation_energy_eV_per_atom": -1.362, "structure_is_from": "Alexandria"}], "energy_above_that_mixture_meV_per_atom": 15}, "structure": {"cell": {"a": 13.064, "b": 8.004, "c": 8.041, "beta": 128.29}, "sites": [["Tl", "4i", 0.2462, 0, 0.7563], ["Zr", "2a", 0, 0, 0], ["I", "8j", 0.0422, 0.2516, 0.2907], ["Br", "4i", 0.2474, 0, 0.1778]], "relaxed_in": "r²SCAN+rVV10", "before_relaxation": {"source": "a calculated one from the Alexandria database", "space_group": "C2/m", "cell": {"a": 13.686, "b": 8.233, "c": 8.104, "beta": 125.58}, "sites": [["Tl", "4i", 0.2411, 0, 0.7184], ["Zr", "2a", 0, 0, 0], ["I", "8j", 0.0495, 0.2481, 0.2934], ["Br", "4i", 0.227, 0, 0.1349]]}}, "notes_on_the_results": {"notes": ["DFT reaches this structure both by itself and after a learned potential has taken the relaxation's first steps. No distortion of lower symmetry was looked for, except any that an order of spins or orbitals brings, so the crystal may be unstable against one.", "Through its 4 I and 3 Br, Tl shares edges with 4 Tl and 3 Zr, and corners with 2 Tl and 1 Zr. Through its 4 I and 2 Br, Zr shares edges with 6 Tl, and corners with 2 Tl.", "The formation energy is relative to hcp Tl, ω-Zr (lower in r²SCAN+rVV10 than its usual form), solid I₂ and solid Br₂.", "No moments survive from a start with parallel spins.", "The band gap is direct, at Γ. The valence bands are as high at a point near k = (0.23, 0, 0), to within 0.01 eV. Here k is in the reciprocal axes of the conventional cell."], "on_the_method": {"known_error": "On compounds with a large volume per atom in our tests, it missed measured formation enthalpies by 0.06 eV per atom and volumes by 1.7% on average. Its competing phases and elements may have used any of our builds. Put on one zero, their energies agreed within 0.13 meV per atom in nine of ten, but about one magnetic run in fifty ended in another state."}}, "run_times": {"relaxation_and_ground_state": ["The learned potential PET-MAD, first guess at the structure, which DFT may not use (9 atoms): 15 s on 4 vCPUs (AMD EPYC).", "Our DFT code, r²SCAN+rVV10 single point, 3 runs (9 atoms): from 9 s (16 k-points) to 22 s (3×3×3 k-mesh, spin-polarised) on 4 vCPUs (Intel Xeon), summing to 51 s.", "Our DFT code, r²SCAN+rVV10 relaxation, 3 runs (9 atoms): from 10 s (16 k-points, 6 steps) to 13 s (16 k-points, 5 steps) on 4 vCPUs (Intel Xeon), summing to 36 s.", "Our DFT code, r²SCAN+rVV10 relaxation (9 atoms, 5×5×5 k-mesh, 2 steps): 8 s on 16 vCPUs (Intel Xeon).", "Our DFT code, r²SCAN+rVV10 single point with band energies (9 atoms, 3×3×3 k-mesh, bands at 68 k-points): 7 s on 16 vCPUs (Intel Xeon).", "Our DFT code, r²SCAN+rVV10 single point with band energies, 3 runs (9 atoms, 3×3×3 k-mesh): from 9 s (bands at 15 k-points) to 17 s (bands at 22 k-points) on 4 vCPUs (Intel Xeon), summing to 41 s.", "Our DFT code, r²SCAN+rVV10+SOC single point with band energies, 2 runs (9 atoms, 16 k-points): 13 s (with a search for the band edges over many further k-points) and 15 s (bands at 12 k-points) on 16 vCPUs (Intel Xeon).", "Together these used 21 vCPU-minutes."]}}